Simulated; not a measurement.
{"series": "adsorption of a growth species, as the crystal changes (reaction: InCH₃(g) → InCH₃*; face: (111)B-2×2; cover: none)", "what_changes": "the crystal", "about": "These values are gathered from the members' own records, and the series may have further members that aren't given here. A pair of members is compared in the methods that have both. The methods disagree on it if two put it in opposite orders, each by more than any stated margin, and it's otherwise too close to tell if one is within that margin. Signs are counted likewise. A percentage is null where the mean size is within the margin. Agreement between methods doesn't show that they're right.", "quantities": [{"quantity": "the adsorption energy, in eV", "methods_and_checks": ["Plane-wave PAW DFT on slabs in the DFT code, with no zero-point terms. A learned potential proposed the structures, r²SCAN+rVV10 converged them, and any other method is a single point on those. This sort of step hasn't been checked against measurements. Where 17 of our saddles' energies from the gas were set against experiments, mostly for small molecules on silicon and metals, r²SCAN+rVV10 was off by 0.38 eV on average (70% of their mean size), and too low in 16. On the same structures the error was 0.30 eV (55%) in rev-vdW-DF2, 0.28 eV (51%) in RPBE. RPBE has no dispersion term, so can put a state that dispersion binds, as it does a large adsorbed molecule, far too high. The methods' agreement is therefore also counted without it."], "members": [{"member": "GaAs", "note": "Its own record lists a doubt. It opens a bond of the surface's as it binds.", "r²SCAN+rVV10": -1.83, "HSE06-D3(BJ)": -2.0, "rev-vdW-DF2": -1.45, "RPBE": -0.83, "ωB97M-V": -1.72}, {"member": "InAs", "note": "Its own record lists a doubt.", "r²SCAN+rVV10": -1.7, "HSE06-D3(BJ)": -1.81, "rev-vdW-DF2": -1.34, "RPBE": -0.8}], "agreement": {"margin": 0.03, "all methods but RPBE": {"on_each_member's_sign": {"agree": 2, "disagree": 0}, "on_each_pair's_order": {"agree": 1, "disagree": 0}}, "all methods": {"on_each_member's_sign": {"agree": 2, "disagree": 0}, "on_each_pair's_order": {"agree": 0, "disagree": 0, "too_close_to_tell": 1}}, "HSE06-D3(BJ) against r²SCAN+rVV10": {"on_each_member's_sign": {"agree": 2, "disagree": 0}, "on_each_pair's_order": {"agree": 1, "disagree": 0}, "mean_difference": -0.14, "mean_absolute_difference_as_percent_of_the_mean_size": 7.9, "mean_absolute_difference_in_changes_between_members_as_percent_of_their_mean_size": 46.2}, "rev-vdW-DF2 against r²SCAN+rVV10": {"on_each_member's_sign": {"agree": 2, "disagree": 0}, "on_each_pair's_order": {"agree": 1, "disagree": 0}, "mean_difference": 0.37, "mean_absolute_difference_as_percent_of_the_mean_size": 21.0, "mean_absolute_difference_in_changes_between_members_as_percent_of_their_mean_size": 15.4}, "RPBE against r²SCAN+rVV10": {"on_each_member's_sign": {"agree": 2, "disagree": 0}, "on_each_pair's_order": {"agree": 0, "disagree": 0, "too_close_to_tell": 1}, "mean_difference": 0.95, "mean_absolute_difference_as_percent_of_the_mean_size": 53.8, "mean_absolute_difference_in_changes_between_members_as_percent_of_their_mean_size": 76.9}}}]}